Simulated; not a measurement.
{"formula": "LaMnCo2", "space_group": "R-3m", "property": "Bader charges", "method": {"name": "r²SCAN, with Bader's analysis of the density", "program": "our DFT code", "known_error": "In our tests on over 100 crystals, our DFT code's and VASP's mean charges of an element differed by 0.01 e in the median, and by about 0.3 e at most, in perchlorates, where our DFT code's match a calculation with all the electrons."}, "notes": ["A Bader charge is not an oxidation state: in a salt it's usually smaller, and in an alloy it also counts how the atoms share the space.", "Our own script averages the atoms' charges, and gives any maximum of the density on a bond between two like atoms of a non-metal or metalloid to those atoms.", "Electrons between the atoms, as in an electride, count as an atom's unless the density has a maximum there.", "The remaining notes are on the crystal's structure and ground state.", "r²SCAN puts the magnetic metals Cr, Fe and Co too low in energy beside many of their compounds, so one that has been made can seem unstable, most of all where that element is among its competing phases.", "r²SCAN can give a metal moments that are too large, or that the real one lacks, and can choose the wrong order."], "values": {"mean_charges_e": {"La": 1.34, "Mn": 0.11, "Co": -0.72}, "mean_basin_volumes_Å3": {"La": 25.2, "Mn": 17.2, "Co": 18.2}}, "structure": {"cell": {"a": 4.254, "c": 15.083}, "sites": [["La", "3a", 0, 0, 0], ["Mn", "3b", 0, 0, 0.5], ["Co", "6c", 0, 0, 0.1818]], "relaxed_in": "r²SCAN", "starting_structure": "a calculated one from the Alexandria database"}, "ground_state": {"method": "r²SCAN", "program": "our DFT code", "energy_above_hull_meV_per_atom": 219, "magnetic_order": "antiferromagnetic"}, "run_times": {"this_property": ["Our DFT code, r²SCAN single point with Bader charges (8 atoms, 1,728 k-points, spin-polarised): 29 s on 16 vCPUs (AMD EPYC)."]}}